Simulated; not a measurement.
{"formula": "TiRuIr2", "space_group": "P4/mmm", "property": "plasma frequency and Fermi velocity", "method": {"name": "r²SCAN", "program": "The DFT code and BoltzTraP2 26.3.1", "known_error": "In our tests on 28 metals, its plasma frequencies missed the measured ones by 13% in the median and were mostly too high, most of all in the magnets Fe and FeSn, at 1.7 and 2.6 times the measured."}, "notes": ["BoltzTraP2 interpolated the bands from 800 irreducible k-points. The sums over the Fermi surface are at 300 K, without spin–orbit coupling. The plasma frequency is Drude's, unscreened. All electrons are taken to have one mean free path λ, which isn't calculated. Correlations that make electrons heavier are left out."], "values": {"plasma_frequency_eV": 6.77, "rms_fermi_velocity_1e5_m_per_s": 5.0, "resistivity_times_mean_free_path_1e-16_ohm_m2": 5.98, "lowest_plasma_frequency_eV": 6.66, "highest_plasma_frequency_eV": 6.82, "resistivity_times_mean_free_path_along_best_axis_1e-16_ohm_m2": 5.84, "resistivity_times_mean_free_path_along_worst_axis_1e-16_ohm_m2": 6.27}, "structure": {"cell": {"a": 3.849, "c": 3.831}, "sites": [["Ti", "1a", 0, 0, 0], ["Ru", "1c", 0.5, 0.5, 0], ["Ir", "2e", 0, 0.5, 0.5]], "relaxed_in": "r²SCAN", "starting_structure": "a calculated one from the Alexandria database"}, "ground_state": {"method": "r²SCAN", "program": "dft", "energy_above_hull_meV_per_atom": 53, "magnetic_order": "none"}, "notes_on_the_results": {"notes": ["The plasma frequency is 6.82 eV in the ab plane and 6.66 along c, with a root mean square of 6.77. On their own k-mesh, these sums have 0.99 states per eV and atom at the Fermi level.", "The resistivity times λ is 5.84 × 10⁻¹⁶ Ω m² in the ab plane and 6.27 along c, with a harmonic mean of 5.98."]}, "run_times": {"this_property": ["r²SCAN single point with band energies, 5 runs (4 atoms, 686 k-points): from 12 s (bands at 135 k-points) to 22 s (bands at 800 k-points) on 4 vCPUs (Intel Xeon), summing to 80 s.", "BoltzTraP2, band interpolation and Boltzmann transport, 3 runs (4 atoms, 7 bands): from 9 s (135 irreducible k-points) to 12 s (800 irreducible k-points) on 4 vCPUs (AMD EPYC), summing to 30 s.", "Together these used 7.3 vCPU-minutes."]}}